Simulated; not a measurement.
{"formula": "Y2RhGa", "space_group": "P2_1/m", "property": "orbital make-up of the electronic states", "method": {"name": "r²SCAN, with Löwdin's projections of the states", "program": "our DFT code", "known_error": "In our tests on 61 crystals, our DFT code and VASP agreed within 0.05 eV on a centre and 1 point on a share nine times in ten, but another choice of orbitals often changes a share by 10 to 60% of itself, and typically moves a centre by 0.1 eV, or by 0.3 for an early metal's d and 0.7 for a metal's p."}, "notes": ["Our DFT code projects the states on free atoms' orbitals, made orthogonal by Löwdin's method, and our own script averages over energy, so counts and shares are approximate.", "A shell's centre is the mean energy of the middle 80% of its filled states, over all its element's atoms, and its marks are the means around their 10% and 90% points. Its count includes its share of the bonds, so a formally empty shell has one too.", "Energies are from the Fermi level, and states are counted down to −12 eV, or −17 for Y 4d, Ga 4s and Ga 4p. A shell may have gaps between its marks, so its centre is a mean and needn't be a level. Weight in a distant band can pull a mark far out, and the centre too.", "Densities of states are of both spins, and are converged to about 5%, except beside narrow peaks and in dips. Those at the Fermi level are averaged over about 0.1 eV, so beside a steep edge they take in its tail.", "The rest of the states lies in shells that aren't named, such as most elements' outer s, or in no orbital, as between the atoms. Most metals' empty p shells aren't projected on, so their neighbours' counts and shares take in part of that weight.", "The d shell of Y is wide enough to take in part of the neighbours' states, so its weight in the filled states and at the Fermi level can be too high."], "structure": {"cell": {"a": 5.784, "b": 4.34, "c": 7.662, "beta": 110.59}, "sites": [["Y", "2e", 0.1823, 0.25, 0.4162], ["Y", "2e", 0.7246, 0.25, 0.9346], ["Rh", "2e", 0.1533, 0.25, 0.7867], ["Ga", "2e", 0.6281, 0.25, 0.2918]], "relaxed_in": "r²SCAN", "starting_structure": "a calculated one from the Alexandria database"}, "values": {"filled_shells": {"Y 4d": {"electrons_per_atom": 1.9, "centre_eV": -1.87, "lower_mark_eV": -4.8, "upper_mark_eV": -0.2}, "Rh 4d": {"electrons_per_atom": 8.4, "centre_eV": -2.38, "lower_mark_eV": -3.1, "upper_mark_eV": -1.4}, "Ga 4s": {"electrons_per_atom": 1.2, "centre_eV": -6.46, "lower_mark_eV": -7.3, "upper_mark_eV": -2.6}, "Ga 4p": {"electrons_per_atom": 2.3, "centre_eV": -2.02, "lower_mark_eV": -3.6, "upper_mark_eV": -0.2}}, "states_at_the_fermi_level_per_eV_per_atom": 0.87, "mean_states_per_eV_per_atom_in_ranges_from_the_fermi_level": {"−1.5 to 0 eV": 0.63, "−0.3 to 0 eV": 0.9, "0 to 0.3 eV": 0.76, "0 to 1.5 eV": 0.73}, "shares_at_the_fermi_level_percent": {"Y 4d": 47, "Ga 4p": 28, "Rh 4d": 13, "Ga 4s": 2, "the rest": 10}, "states_at_the_fermi_level_per_eV_per_atom_of_its_element": {"Y 4d": 0.82, "Rh 4d": 0.44, "Ga 4s": 0.054, "Ga 4p": 0.97}}, "ground_state": {"method": "r²SCAN", "program": "our DFT code", "energy_above_hull_meV_per_atom": 43, "magnetic_order": "none"}, "notes_on_the_results": {"notes": ["Within 1.5 eV of the Fermi level the density of states, per eV and atom and averaged over about 0.1 eV, is highest (0.95) at +1.00 eV. Within 1.5 eV of the Fermi level it is lowest (0.33) at the lower end of that range."]}, "run_times": {"this_property": ["Our DFT code, r²SCAN single point with density of states (8 atoms, 280 k-points, 1,620-point k-mesh for the density of states): 26 s on 16 vCPUs (AMD EPYC)."]}}